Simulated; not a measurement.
{"formula": "Ba2SeS", "space_group": "R3m", "property": "relaxed structure and formation energy", "method": {"name": "r²SCAN+rVV10", "program": "dft"}, "notes": ["A learned potential took the relaxation's first steps, and DFT finished it. No distortion of lower symmetry was looked for, except any that an order of spins or orbitals brings, so the crystal may be unstable against one.", "The hull is built from a list of measured and predicted phases of these elements, in the same method. Most of those were relaxed by a learned potential and then loosely by DFT, which in a few left the potential's cell as it was.", "A label such as Ba1 counts that element's sites, in the structure's order.", "The formation energy is relative to bcc Ba, trigonal Se and orthorhombic S₈.", "The gap in r²SCAN+rVV10 is typically 20 to 30% too narrow, by our tests."], "caution": "Some of these results are doubtful; see the notes after them.", "values": {"formation_energy_eV_per_atom": -2.343, "energy_above_hull_meV_per_atom": 79, "cohesive_energy_eV_per_atom": 4.9, "band_gap_eV": 2.42, "gap_is_direct": false, "least_direct_gap_eV": 2.63, "density_g_per_cm3": 4.68, "volume_Å3_per_atom": 34.21, "magnetic_order": "none", "dimensions_of_bonding": 3, "is_polar": true, "nearest_neighbours_Å": {"Ba–S": 3.19, "Ba–Se": 3.29}, "neighbours": {"Ba1": "3 S at 3.19 Å and 3 Se at 3.29 Å [BaS₃Se₃ octahedron, angles 86 to 92°]", "Ba2": "3 S at 3.21 Å and 3 Se at 3.31 Å [BaS₃Se₃ trigonal prism]", "Se": "6 Ba (3 at 3.29 and 3 at 3.31 Å)", "S": "6 Ba (3 at 3.19 and 3 at 3.21 Å)"}, "lowest_mixture_of_other_formulas": [{"formula": "BaS", "space_group": "Fm-3m", "share_of_atoms": 0.5, "formation_energy_eV_per_atom": -2.448, "structure_is_from": "the Materials Project"}, {"formula": "BaSe", "space_group": "Fm-3m", "share_of_atoms": 0.5, "formation_energy_eV_per_atom": -2.395, "structure_is_from": "the Materials Project"}], "energy_above_that_mixture_meV_per_atom": 79}, "structure": {"cell": {"a": 4.488, "c": 23.534}, "sites": [["Ba", "3a", 0, 0, 0], ["Ba", "3a", 0, 0, 0.1736], ["Se", "3a", 0, 0, 0.4193], ["S", "3a", 0, 0, 0.5877]], "relaxed_in": "r²SCAN+rVV10", "before_relaxation": {"source": "a calculated one from the Alexandria database", "space_group": "R3m", "cell": {"a": 4.548, "c": 23.747}, "sites": [["Ba", "3a", 0, 0, 0], ["Ba", "3a", 0, 0, 0.1741], ["Se", "3a", 0, 0, 0.4196], ["S", "3a", 0, 0, 0.5879]]}}, "notes_on_the_results": {"notes": ["Through its 3 Se and 3 S, each Ba shares a face with 1 Ba, edges with 9 Ba, and corners with 9 Ba (Ba–Se/S–Ba 134 to 179°).", "Another structure of this formula, one from Alexandria in space group R-3m, lies 74 meV per atom below the crystal. That structure has a formation energy of −2.418 eV per atom and 34.3 Å³ per atom, and is listed with 4 atoms in its primitive cell. On its own mesh of k-points, that structure's gap is 2.4 eV in r²SCAN+rVV10.", "No moments survive from a start with parallel spins.", "The band gap is indirect, from Γ to the zone-boundary point k = (0, 0.5, 1). The least direct gap lies at the zone-boundary point k = (0, 0.5, 1). Here k is in the reciprocal axes of the conventional cell."], "on_the_method": {"known_error": "On compounds with a large volume per atom in our tests, it missed measured formation enthalpies by 0.06 eV per atom and volumes by 1.7% on average. Its competing phases and elements may have used any of our builds. Put on one zero, their energies agreed within 0.13 meV per atom in nine of ten, but about one magnetic run in fifty ended in another state."}}, "run_times": {"relaxation_and_ground_state": ["The learned potential PET-MAD, first guess at the structure, which DFT may not use (4 atoms): 9 s on 4 vCPUs (AMD EPYC).", "r²SCAN+rVV10 single point, 2 runs (4 atoms): 9 s (64 k-points, spin-polarised) and 10 s (338 k-points) on 4 vCPUs (Intel Xeon).", "r²SCAN+rVV10 relaxation (4 atoms, 64 k-points, 4 steps): 8 s on 4 vCPUs (Intel Xeon).", "r²SCAN+rVV10 single point with band energies, 2 runs (4 atoms, 64 k-points): 8 s (bands at 8 k-points) and 10 s (bands at 51 k-points) on 4 vCPUs (Intel Xeon).", "Together these used 3.6 vCPU-minutes."]}}